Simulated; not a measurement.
{"formula": "V6MoIr", "space_group": "Amm2", "property": "Mössbauer parameters", "of": {"nucleus": "193Ir"}, "method": {"name": "r²SCAN", "program": "dft", "known_error": "These runs use's own PAW data, which differ from the ground state's."}, "notes": ["Spin–orbit coupling is left out, which can move the gradients at and beside Ir. In our tests it moved some heavy elements' by next to nothing, and Bi's in Bi₂Se₃ by over half."], "values": {"sites": {"Ir": {"isomer_shift_mm_per_s": 2.09, "quadrupole_splitting_mm_per_s": 0.32, "Vzz_1e21_V_per_m2": 1.92, "asymmetry": 0.66, "Vzz_axis": "along a"}}}, "structure": {"cell": {"a": 4.232, "b": 6.012, "c": 8.483}, "sites": [["V", "2a", 0, 0, 0], ["V", "2b", 0.5, 0, 0.2436], ["V", "4d", 0, 0.2439, 0.247], ["V", "4e", 0.5, 0.2482, 0.997], ["Mo", "2a", 0, 0, 0.4964], ["Ir", "2b", 0.5, 0, 0.7502]], "relaxed_in": "r²SCAN", "starting_structure": "a guess, made by putting other elements into another crystal's structure, and relaxing or resizing it with learned potentials"}, "ground_state": {"method": "r²SCAN", "program": "dft", "energy_above_hull_meV_per_atom": 4, "magnetic_order": "none"}, "notes_on_the_results": {"notes": ["The parameters are for atoms at rest. Velocities are for the γ ray of 73 keV. The splitting has the sign of eQVzz, for the ground level's tabulated quadrupole moment Q of +751 mb (Stone, IAEA, INDC(NDS)-0833, 2021).", "By Löwdin's projections in the DFT code, Ir's d orbitals hold 7.87 electrons, and dxy + dx²−y² − (dxz + dyz)/2 − dz² is −0.01, with z along the axis of Vzz. These counts move charge from anions to cations, so they compare only between sites with like neighbours, and to about 0.03 electron. A positive imbalance makes Vzz more positive, but uneven p orbitals, which aren't counted, often outweigh it.", "The isomer shift is against Ir metal, from the density at the nucleus by a straight line that is fitted to the measured shifts of 7 sites. So few sites make the known error itself unsure, and five of them are complex ions, which we calculated in salts of our own choice."]}, "run_times": {"this_property": ["r²SCAN single point with electric field gradients (8 atoms, 3,920 k-points): 2.0 min on 4 vCPUs (Intel Xeon).", "r²SCAN single point with electric field gradients on a coarser k-mesh as a check (8 atoms, 1,728 k-points): 67 s on 4 vCPUs (Intel Xeon).", "r²SCAN single point (8 atoms, 768 k-points): 46 s on 4 vCPUs (AMD EPYC).", "Together these used 16 vCPU-minutes."]}}